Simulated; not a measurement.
{"formula": "K2MgNp2Se6", "space_group": "C2/m", "property": "relaxed structure and formation energy", "method": {"name": "r²SCAN+rVV10", "program": "dft", "known_error": "On compounds of Pa to Cm in our tests, with or without rVV10, it missed over 50 measured formation enthalpies by 0.07 to 0.08 eV per atom and 147 volumes by 2.2% on average."}, "notes": ["A learned potential took the relaxation's first steps, and DFT finished it. No distortion of lower symmetry was looked for, except any that an order of spins or orbitals brings, so the crystal may be unstable against one.", "The values with spin–orbit coupling rest on a further run, with no atom moved and the spins started along c. All the others leave it out. With Pa to Cm we haven't tested the coupling's effect on the formation energy against measurement, and it can differ much between functionals and between programs.", "The hull is built from a list of measured and predicted phases of these elements, in the same method. Most of those were relaxed by a learned potential and then loosely by DFT, which in a few left the potential's cell as it was.", "In our tests the cohesive energies of Th to Cm missed by up to 1 eV per atom.", "A label such as Se1 counts that element's sites, in the structure's order.", "The formation energy is relative to bcc K, hcp Mg, α-Np and trigonal Se.", "Our list of phases has no other structure of this formula, so none was compared.", "A partly filled 5f shell has several states in r²SCAN, and a calculation can end in one that is up to 0.1 eV per atom above the lowest, with another gap and another ranking of the magnetic orders.", "The moments on neptunium are the spins alone, without the orbital moment, which opposes the spin and is usually as large or larger. The real moments on neptunium, and their order, may be quite different, or they may vanish.", "Neptunium has no stable isotope, so this crystal is radioactive.", "With spin–orbit coupling a gap in r²SCAN+rVV10 is usually too narrow, so it needn't be nearer the real one than the gap without.", "r²SCAN+rVV10 can choose the wrong magnetic order, or give one to a crystal that really has none."], "values": {"formation_energy_eV_per_atom": -1.578, "energy_above_hull_meV_per_atom": 30, "cohesive_energy_eV_per_atom": 4.28, "band_gap_eV": 1.39, "gap_is_direct": false, "least_direct_gap_eV": 1.43, "density_g_per_cm3": 5.22, "volume_Å3_per_atom": 30.4, "magnetic_order": "antiferromagnetic", "kind_of_order_is_decided_in_this_method": true, "net_moment_μB_per_formula_unit": 0.0, "formation_energy_with_spin_orbit_eV_per_atom": -1.573, "band_gap_with_spin_orbit_eV": 1.14, "dimensions_of_bonding": 3, "is_polar": false, "nearest_neighbours_Å": {"Mg–Se": 2.79, "Np–Se": 2.83, "K–Se": 3.28}, "neighbours": {"K": "6 Se (2 at 3.28, 2 at 3.29 and 2 at 3.31 Å) [KSe₆ octahedron, angles 76 to 104°]", "Mg": "6 Se (2 at 2.79 and 4 at 2.82 Å) [MgSe₆ octahedron]", "Np": "6 Se at 2.83 Å [NpSe₆ octahedron, angles 86 to 94°]", "Se1": "1 Mg at 2.79 Å, 2 Np at 2.83 Å and 2 K at 3.29 Å", "Se2": "1 Mg at 2.82 Å, 2 Np at 2.83 Å and 2 K at 3.28 and 3.31 Å"}, "lowest_mixture_of_other_formulas": [{"formula": "K2NpSe3", "space_group": "C2/m", "share_of_atoms": 0.545, "formation_energy_eV_per_atom": -1.635, "structure_is_from": "Alexandria"}, {"formula": "NpSe2", "space_group": "Pbcm", "share_of_atoms": 0.273, "formation_energy_eV_per_atom": -1.643, "structure_is_by_analogy": true}, {"formula": "MgSe", "space_group": "Fm-3m", "share_of_atoms": 0.182, "formation_energy_eV_per_atom": -1.473, "structure_is_from": "the Materials Project"}], "energy_above_that_mixture_meV_per_atom": 30}, "structure": {"cell": {"a": 7.094, "b": 12.276, "c": 8.028, "beta": 106.93}, "sites": [["K", "4g", 0, 0.1655, 0], ["Mg", "2c", 0, 0, 0.5], ["Np", "4h", 0, 0.3337, 0.5], ["Se", "4i", 0.2622, 0, 0.3005], ["Se", "8j", 0.2324, 0.166, 0.7013]], "relaxed_in": "r²SCAN+rVV10", "before_relaxation": {"source": "a calculated one from the Alexandria database", "space_group": "C2/m", "cell": {"a": 7.094, "b": 12.329, "c": 8.178, "beta": 106.57}, "sites": [["K", "4g", 0, 0.165, 0], ["Mg", "2c", 0, 0, 0.5], ["Np", "4h", 0, 0.3337, 0.5], ["Se", "4i", 0.2662, 0, 0.3047], ["Se", "8j", 0.2316, 0.1674, 0.6968]]}}, "notes_on_the_results": {"notes": ["Through its 6 Se, Mg shares edges with 6 Np. Through its 6 Se, Np shares edges with 3 Mg and 3 Np. That count leaves out K.", "The band gap is indirect, from a point near k = (0.67, 0, −0.4) to the zone-boundary point k = (0, 1, 0.5). At their nearest, the two edges' k-points lie 0.30 Å⁻¹ apart. The least direct gap lies at a point near k = (0.67, 0, −0.53). r²SCAN puts the filled 5f levels of neptunium too high and the empty ones too low, so the real gap may be much wider than r²SCAN's. Here k is in the reciprocal axes of the conventional cell."]}, "run_times": {"relaxation_and_ground_state": ["The learned potential PET-OMat, first guess at the structure, which DFT may not use (11 atoms): 10 s on 4 vCPUs (AMD EPYC).", "r²SCAN+rVV10 single point (11 atoms, 30 k-points, spin-polarised): 3.2 min on 4 vCPUs (Intel Xeon).", "r²SCAN+rVV10 single point, 17 runs (spin-polarised): from 22 s (11 atoms, 128 k-points, light settings) to 12 min (22 atoms, 64 k-points, light settings) on 16 vCPUs, summing to 50 min.", "r²SCAN+rVV10 relaxation, 4 runs (spin-polarised): from 3.5 min (11 atoms, 30 k-points, 5 steps) to 7.8 min (22 atoms, 72 k-points, 4 steps) on 16 vCPUs (Intel Xeon), summing to 23 min.", "r²SCAN+rVV10 single point with band energies, 3 runs (11 atoms, spin-polarised): from 71 s (3×3×3 k-mesh, bands at 13 k-points) to 3.9 min (108 k-points, bands at 68 k-points) on 16 vCPUs (Intel Xeon), summing to 8.8 min.", "r²SCAN+rVV10+SOC single point with band energies, 2 runs (11 atoms, 3×3×3 k-mesh): 2.8 min (bands at 13 k-points) and 18 min (with a search for the band edges over many further k-points) on 16 vCPUs (Intel Xeon).", "Together these used 28 vCPU-hours."]}}